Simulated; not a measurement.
{"formula": "Ni4PtCu4", "space_group": "I4/mmm", "property": "magnetic ground state among collinear orders", "method": {"name": "r²SCAN", "program": "dft", "known_error": "On metals of V to Ni other than oxides and halides in our tests, it told rightly whether a magnet has a net moment or is an antiferromagnet in 82 of 96, made strong magnets' net moments 14% too large on average, and gave moments to 13 of 22 that have no magnetic order. Its competing phases and elements may have used any of our builds. Put on one zero, their energies agreed within 0.13 meV per atom in nine of ten, but about one magnetic run in fifty ended in another state."}, "notes": ["The moments are spins alone, and a site's is that within a sphere whose radius is about 0.4 of its atom's shortest bond.", "The values with spin–orbit coupling rest on a further run, with no atom moved and the spins started along c. All the others leave it out.", "Plain r²SCAN's moments in the antiferromagnetic metals that we tested were about right where the measured ones are large, but 1 to 2 μB too high where those are about 2 μB or less. Plain r²SCAN also gives moments, small or large, to many metals that have no magnetic order."], "caution": "Some of these results are doubtful; see the notes after them.", "structure": {"cell": {"a": 7.608, "c": 3.57}, "sites": [["Ni", "8h", 0.3295, 0.3295, 0], ["Pt", "2a", 0, 0, 0], ["Cu", "8i", 0.336, 0, 0]], "relaxed_in": "r²SCAN", "starting_structure": "a calculated one from the Alexandria database"}, "values": {"magnetic_order": "antiferromagnetic", "kind_of_order_is_decided_in_this_method": true, "net_moment_μB_per_formula_unit": 0.0, "site_moments_μB": {"Ni": [0.53, -0.53]}, "with_spin_orbit": {"sizes_of_spin_moments_μB": {"Ni": 0.49}}, "without_it_on_the_same_k_points": {"sizes_of_spin_moments_μB": {"Ni": 0.52}}, "list_of_orders": [{"order": "the ground state's order (spins opposed in none of the Ni–Ni pairs at 2.49 Å and half at 2.58 Å)", "energy_meV_per_magnetic_atom": -4.8}, {"order": "parallel spins", "energy_meV_per_magnetic_atom": 0}, {"order": "spins opposed in half of the Ni–Ni pairs at 2.49 Å and none at 2.58 Å (0.2 μB on Ni)", "energy_meV_per_magnetic_atom": 3.3}, {"order": "no moments", "energy_meV_per_magnetic_atom": 3.5}]}, "ground_state": {"method": "r²SCAN", "program": "dft", "energy_above_hull_meV_per_atom": 81}, "notes_on_the_results": {"notes": ["By their coarse meshes of k-points, the list's energies can be several meV off.", "Spins are parallel out to 2.47 Å, and opposed in half of the Ni–Ni pairs at 2.59 Å and in none at 3.57 Å. The spins form (100) layers 1.2 to 2.6 Å apart, two up and two down. DFT often gives a metal weak moments that the real one lacks, so this one's may not be real.", "This is the lowest state found from 12 collinear starts. The list's distances and energies, per Ni, are from rougher runs with fewer k-points, on the structure relaxed from parallel spins. With the two compared states relaxed and with the full k-points, this state lies 4.3 meV per Ni below parallel spins.", "In its magnetic order, a distortion shifts atoms by up to 0.01 Å, which is averaged out in the structure that is given."]}}